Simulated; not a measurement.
{"formula": "LaNi2Ga2", "space_group": "P4/nmm", "property": "optical response and colour of a metal", "method": {"name": "r²SCAN", "program": "dft", "known_error": "In our tests on 21 metals, its reflectance near 633 nm missed the measured one by 4 percentage points in the median, but by 19 to 28 in copper, TiN and AuAl₂, and in an earlier test by 38 in VN."}, "notes": ["The spectrum is that of independent particles, without local fields or spin–orbit coupling. The free electrons' damping isn't calculated, but taken as 0.1 eV. The transitions between bands are smeared by 0.1 eV, and their lifetimes, which would smooth peaks and dips, are left out.", "A reflectance is a flat surface's at normal incidence, and the colour is that of its mirror reflection in daylight. They and ε are means over polarisations. The film is free-standing and has that mean ε, and the sunlight is AM1.5G. The sphere is far smaller than the wavelength, and a value for a range is a mean over photon energy.", "r²SCAN misplaces the f levels of La, so the transitions from or to them are unreliable.", "The lowest plasmon is taken as the first energy at which ε₁ rises through zero with an ε₂ under 2, or under 5 if that zero is sharp. The strongest peak of energy loss can lie far higher. Over 8 eV ε₁ often grazes zero, so the plasmon can be many eV wide, and another zero could have counted. Its energy hasn't been tested against measurement."], "values": {"unscreened_plasma_energy_of_free_electrons_eV": 4.13, "least_unscreened_plasma_energy_over_polarisations_eV": 2.73, "polarisation_of_plasmon_and_onset": "across c", "lowest_plasmon_eV": 13.39, "interband_onset_eV": null, "reflectance_percent": {"450 nm": 47, "550 nm": 57, "633 nm": 61, "650 nm": 61}, "permittivity_at_633_nm": {"ε1": -7.6, "ε2": 17}, "interband_ε2": {"0.5 eV": 94, "0.75 eV": 54, "1 eV": 36, "1.25 eV": 22, "1.5 eV": 20, "2 eV": 16, "3 eV": 10, "5 eV": 7.0}, "plasmonic_quality_−ε1/ε2_at_633_nm": 0.44, "colour_CIELAB": {"L*": 80, "a*": 1, "b*": 9, "C*": 9}, "sunlight_absorbed_by_an_opaque_piece_percent": 37, "daylight_through_a_10_nm_film_percent": 31, "width_of_hyperbolic_range_eV": 0.0, "absorption_of_a_small_sphere_in_water_um2_per_um3": {"400 to 700 nm": 21, "700 to 1350 nm": 5.6}, "mean_interband_ε2_from_800_to_2500_nm": 41}, "structure": {"origin_choice": 2, "cell": {"a": 4.254, "c": 9.577}, "sites": [["La", "2c", 0.25, 0.25, 0.2439], ["Ni", "2a", 0.75, 0.25, 0], ["Ni", "2c", 0.25, 0.25, 0.6285], ["Ga", "2b", 0.75, 0.25, 0.5], ["Ga", "2c", 0.25, 0.25, 0.8824]], "relaxed_in": "r²SCAN", "starting_structure": "a calculated one from the Open Quantum Materials Database"}, "ground_state": {"method": "r²SCAN", "program": "dft", "energy_above_hull_meV_per_atom": 9, "magnetic_order": "none"}, "notes_on_the_results": {"notes": ["The free electrons' plasma energy is 4.13 eV (4.7 across c and 2.7 along c). The plasmon is given for light polarised across c, where the crystal conducts best. That polarisation's ε₁ first rises through zero at 3.55 eV, but with an ε₂ of 6.3 that is too damped to count as a plasmon. The lowest zero that is sharp, or has little loss, is the plasmon at 13.39 eV.", "Up to 8 eV, the mean ε₂ of the transitions between bands has local peaks of 9.8 at 4.4 eV and 7.1 at 6.7 eV. For light polarised across c, the ε₂ of the transitions between bands is already over 1 at 0.3 eV, the lowest energy that is looked at, so no onset is given. A clear window, in which it stays under 1 just above the plasmon, is looked for only where the plasmon lies under 5 eV.", "At 633 nm, depending on the polarisation, it reflects 62% across c and 60% along c, a contrast of 3 points by the unrounded values.", "Between 0.5 and 5 eV, a small sphere of it in water absorbs with its most prominent peak at 3.45 eV, where its cross-section for each volume is 44 μm² per μm³ and ε is −1.2 + 6.4i for the polarisation that absorbs most. By 5 eV that cross-section has risen further, to 75. The sphere's plasmon needs ε₁ near −3.5 and a small ε₂.", "From 5.87 eV to 6.69 eV, ε₁ is negative for one polarisation and positive for another, and that is the widest of several such stretches. But to count as hyperbolic it has to be larger in size than ε₂ in both, and no such range is 0.05 eV wide. Within that stretch it comes nearest at 6.42 eV, where ε is 1.1 + 6.6i across c and −1.1 + 6.3i along c."]}, "run_times": {"this_property": ["r²SCAN single point with independent-particle optics (10 atoms, 384 k-points, 192-point k-mesh for the optics, 174 bands, k·p interpolation between the k-points): 2.1 min on 4 vCPUs (AMD EPYC)."]}}